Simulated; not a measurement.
{"formula": "Hf4BiSbAs2", "space_group": "P-6m2", "property": "plasma frequency and Fermi velocity", "method": {"name": "r²SCAN", "program": "The DFT code and BoltzTraP2 26.3.1", "known_error": "In our tests on 28 metals, its plasma frequencies missed the measured ones by 13% in the median and were mostly too high, most of all in the magnets Fe and FeSn, at 1.7 and 2.6 times the measured."}, "notes": ["BoltzTraP2 interpolated the bands from 1600 irreducible k-points. The sums over the Fermi surface are at 300 K, without spin–orbit coupling. The plasma frequency is Drude's, unscreened. All electrons are taken to have one mean free path λ, which isn't calculated. Correlations that make electrons heavier are left out."], "structure": {"cell": {"a": 3.92, "c": 13.238}, "sites": [["Hf", "2g", 0, 0, 0.3591], ["Hf", "2h", "1/3", "2/3", 0.1486], ["Bi", "1a", 0, 0, 0], ["Sb", "1d", "1/3", "2/3", 0.5], ["As", "2i", "2/3", "1/3", 0.253]], "relaxed_in": "r²SCAN", "starting_structure": "a calculated one from the Open Quantum Materials Database"}, "values": {"plasma_frequency_eV": 2.4, "rms_fermi_velocity_1e5_m_per_s": 4.46, "resistivity_times_mean_free_path_1e-16_ohm_m2": 42.7, "lowest_plasma_frequency_eV": 1.99, "highest_plasma_frequency_eV": 2.58, "resistivity_times_mean_free_path_along_best_axis_1e-16_ohm_m2": 36.9, "resistivity_times_mean_free_path_along_worst_axis_1e-16_ohm_m2": 62.6}, "ground_state": {"method": "r²SCAN", "program": "dft", "energy_above_hull_meV_per_atom": 0, "magnetic_order": "none"}, "notes_on_the_results": {"notes": ["The plasma frequency is 2.58 eV in the ab plane and 1.99 along c, with a root mean square of 2.40. On their own k-mesh, these sums have 0.24 states per eV and atom at the Fermi level.", "The resistivity times λ is 36.9 × 10⁻¹⁶ Ω m² in the ab plane and 62.6 along c, with a harmonic mean of 42.7."]}, "run_times": {"this_property": ["r²SCAN single point with band energies, 2 runs (8 atoms, 300 k-points): 23 s (bands at 57 k-points) and 29 s (bands at 99 k-points) on 4 vCPUs (AMD EPYC).", "r²SCAN single point with band energies, 7 runs (8 atoms, 300 k-points): from 23 s (bands at 224 k-points) to 64 s (bands at 1,600 k-points) on 16 vCPUs (AMD EPYC), summing to 4.0 min.", "BoltzTraP2, band interpolation and Boltzmann transport, 5 runs (8 atoms, 7 bands): from 4 s (99 irreducible k-points) to 22 s (1,600 irreducible k-points) on 4 vCPUs (Intel Xeon), summing to 42 s.", "Together these used 70 vCPU-minutes."]}}